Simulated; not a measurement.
{"material": "amorphous Ge₂₁Se₆₈Te₁₁", "nominal_atomic_percent": {"Ge": 21.0, "Se": 68.0, "Te": 11.0}, "how_its_cells_were_made": "A learned potential (a NEP) cooled 6 melts of about 100 atoms (starting temperature 1200 K) at 0.7 K/ps, under 0.3 GPa, and another, PET-MAD, annealed them. VASP, in r²SCAN+rVV10 without spin, then relaxed each glass's atoms and volume at 0 K. The melts were cooled under a load, which was chosen to bring six trial glasses near their measured densities. So fast a quench leaves more disorder than a real glass has, and the composition may really crystallise or unmix.", "cell": "Number 1 of 6. One cell's values scatter about the glass's.", "atoms_in_the_cell": {"Ge": 21, "Se": 68, "Te": 11}, "structure": {"method": "A learned potential's quench, last relaxed in r²SCAN+rVV10 by our DFT code.", "cubic_cell_side_angstrom": 14.556, "positions_angstrom": {"Ge": [[3.1, 2.22, 9.75], [5.27, 6.16, 5.8], [7.95, 12.1, 10.81], [3.51, 8.96, 11.52], [8.49, 11.58, 7.77], [8.29, 4.4, 12.24], [8.87, 7.17, 14.56], [0.43, 7.57, 1.9], [12.18, 6.15, 9.65], [13.92, 12.1, 6.38], [13.75, 4.69, 6.89], [8.41, 1.92, 4.38], [8.57, 8.31, 5.96], [5.24, 3.97, 3.66], [2.95, 5.38, 11.55], [2.68, 13.22, 5.92], [0.15, 0.22, 3.89], [8.64, 1.48, 7.44], [1.62, 10.14, 14.51], [1.32, 1.98, 12.64], [0.04, 13.73, 0.22]], "Se": [[4.28, 0.86, 8.18], [2.54, 8.28, 2.69], [10.34, 8.88, 0.6], [14.45, 12.88, 2.43], [6.29, 3.84, 13.46], [12.43, 14.21, 13.91], [1.8, 7.41, 10.99], [3.94, 4.43, 9.61], [5.55, 6.31, 3.44], [12.57, 5.16, 4.87], [0.97, 4.34, 12.43], [13.41, 14.37, 5.85], [13.72, 8.62, 5.2], [1.38, 11.29, 5.47], [7.55, 10.46, 5.89], [6.77, 8.19, 0.59], [3.06, 10.2, 8.44], [9.11, 13.88, 11.88], [12.26, 9.52, 10.27], [9.01, 6.65, 12.26], [2.54, 13.77, 8.23], [5.47, 7.92, 10.59], [6.87, 12.98, 8.83], [6.94, 2.65, 2.67], [1.87, 10.52, 2.28], [13.75, 2.13, 2.86], [9.36, 8.06, 3.76], [3.47, 1.33, 11.92], [14.15, 12.19, 8.79], [5.47, 10.02, 3.0], [6.62, 10.89, 12.35], [7.93, 4.42, 9.88], [9.76, 2.71, 13.2], [10.59, 12.27, 2.18], [9.25, 3.36, 6.07], [9.2, 5.22, 1.32], [5.07, 3.78, 6.02], [12.32, 10.45, 5.71], [0.79, 2.26, 9.2], [3.49, 3.13, 2.24], [0.33, 5.21, 2.06], [3.34, 7.24, 6.66], [0.1, 8.33, 14.22], [8.95, 13.95, 1.88], [14.01, 6.61, 8.24], [5.36, 12.29, 3.51], [10.54, 8.36, 7.31], [14.41, 9.92, 9.2], [1.02, 12.11, 13.28], [3.18, 11.11, 10.59], [10.04, 6.47, 8.68], [10.23, 12.74, 6.64], [1.36, 3.92, 6.27], [12.22, 3.85, 10.2], [2.45, 0.52, 4.46], [10.15, 1.19, 2.9], [12.32, 3.09, 7.94], [4.91, 12.42, 5.82], [13.05, 8.47, 2.93], [7.28, 6.61, 7.02], [1.27, 1.21, 0.34], [9.14, 10.37, 9.7], [2.52, 4.89, 1.1], [12.18, 2.86, 4.54], [7.39, 0.31, 5.79], [1.9, 5.95, 5.19], [3.79, 9.35, 13.84], [12.57, 7.59, 11.52]], "Te": [[12.01, 3.79, 13.34], [6.45, 12.49, 14.36], [14.26, 0.78, 10.98], [10.65, 14.54, 8.33], [11.49, 11.87, 14.38], [6.91, 0.14, 12.8], [4.82, 5.9, 13.41], [5.36, 9.13, 8.3], [8.11, 9.73, 2.15], [7.01, 2.1, 9.43], [11.7, 5.29, 1.18]]}}, "density": {"method": "The volume that VASP's r²SCAN+rVV10 gave after the learned potential's quench.", "known_error": "It was about 4% under the measured density in 32 chalcogenide glasses and films.", "g_per_cm3": 4.47}, "thermal_conductivity": {"method": "Calculated by the harmonic theory of Allen and Feldman, in r²SCAN+rVV10 without spin, by our plane-wave PAW DFT code. That relaxed the cell's atoms again at its volume, to 0.003 eV/Å, and found its force constants by perturbation theory, at 300 eV and Γ. They were interpolated to 4×4×4 wavevectors, with the long-ranged forces of the Born charges. A mode's diffusivity sums its couplings to the others by the heat flux, and we gave that sum's delta function a Gaussian's standard deviation of 0.36 meV, which is four spacings of the lower half of the modes. The modes have Bose–Einstein statistics, and the structure is frozen at every temperature. Anharmonicity, the long free paths of sound waves, any electrons' heat and a film's interfaces are left out.", "known_error": "It usually reads low, and it failed its check on changes. For about 35 chalcogenide glasses and films at room temperature, it gave a median of about 0.75 of the measured value, and 0.6 to 1.15 for eight in ten. Most bulk selenides read about 0.7, as did Ge₂Sb₂Te₅, the best-measured film, while one laboratory's films and two Te-rich glasses mostly read high. It followed the changes among bulk Ge–Ga–Se glasses, but among like tellurides it did worse than assuming none. Other temperatures are unchecked, and many such glasses soften or crystallise below 600 K.", "at_300_k_w_per_m_k": 0.14, "along_x_y_and_z_at_300_k_w_per_m_k": [0.141, 0.146, 0.134], "by_temperature_w_per_m_k": {"100 K": 0.128, "150 K": 0.135, "200 K": 0.138, "250 K": 0.139, "300 K": 0.14, "400 K": 0.141, "500 K": 0.142, "600 K": 0.142}}, "dielectric_response": {"method": "Perturbation theory in r²SCAN+rVV10 by our DFT code, on one shifted k-point, with the ions' part from the harmonic modes at Γ. One soft mode can dominate that part in a cell.", "known_error": "These weren't checked against measurements, and defect levels in a quenched cell's gap can inflate them. In 99 chalcogenide cells the electronic constant was a median 6% above that of a method in VASP, and the static one 9%. In this cell, the program warned that the k-points may be too few for this response.", "electronic_dielectric_constant": 7.63, "static_dielectric_constant": 9.96, "mean_born_charges_e": {"Ge": 2.47, "Se": -0.84, "Te": 0.52}}, "run_times": ["r²SCAN+rVV10 relaxation, perturbation theory with a field and Allen–Feldman sums in our DFT code (100 atoms): 1,182 s on 16 vCPUs (AMD EPYC)."]}